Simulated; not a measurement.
{"formula": "Cs2Pb(CO3)2", "space_group": "R-3m", "property": "band gap", "method": {"name": "HSE06, without phonons or spin–orbit coupling, but for the values that name the coupling", "program": "dft", "known_error": "In our tests on 56 compounds of Tl, Pb or Bi, HSE06 without spin–orbit coupling missed the measured gap by 0.5 eV on average, and was usually too wide."}, "notes": ["The change that spin–orbit coupling makes to the gap is from HSE06 made self-consistent with it.", "In our tests on 16 gaps under 4 eV, HSE06 with the coupling was 0.2 eV narrower than measured on average, and it can be 1 eV narrower in an ionic crystal.", "Coordinates of k are in the reciprocal axes of the conventional cell."], "structure": {"cell": {"a": 5.794, "c": 20.062}, "sites": [["Cs", "6c", 0, 0, 0.2116], ["Pb", "3a", 0, 0, 0], ["C", "6c", 0, 0, 0.4073], ["O", "18h", 0.1288, 0.8712, 0.5919]], "relaxed_in": "r²SCAN", "starting_structure": "a calculated one, made by putting other elements into a structure from the Materials Project or the Crystallography Open Database and relaxing it with the learned potential PET-OMat"}, "values": {"band_gap_eV": 5.21, "gap_type": "indirect", "valence_top_at": "Γ", "conduction_bottom_at": "zone-boundary point k = (0.5, 0, 0.5)", "least_direct_gap_eV": 5.44, "least_direct_gap_at": "zone-boundary point k = (0.5, 0, 0.5)", "band_gap_with_spin_orbit_eV": 4.76, "least_direct_gap_with_spin_orbit_eV": 4.95}, "ground_state": {"method": "r²SCAN", "program": "dft", "energy_above_hull_meV_per_atom": 31, "band_gap_eV": 4.06, "band_gap_with_spin_orbit_eV": 3.61, "magnetic_order": "none"}, "run_times": {"this_property": ["HSE06 single point with band energies, 2 runs (11 atoms, 25 k-points): 6 s (bands at 1 k-point) and 7 s (bands at 4 k-points) on 16 vCPUs.", "HSE06+SOC single point with band energies (11 atoms, 25 k-points, bands at 1 k-point): 28 s on 16 vCPUs (Intel Xeon).", "Together these used 11 vCPU-minutes."]}}